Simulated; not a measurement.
{"formula": "DyCr2Si2", "space_group": "I4/mmm", "property": "optical response and colour of a metal", "method": {"name": "r²SCAN", "program": "our DFT code", "known_error": "In our tests on 21 metals, its reflectance near 633 nm missed the measured one by 4 percentage points in the median, but by 19 to 28 in copper, TiN and AuAl₂, and in an earlier test by 38 in VN."}, "notes": ["The spectrum is that of independent particles, without local fields or spin–orbit coupling. The free electrons' damping isn't calculated, but taken as 0.1 eV. The transitions between bands are smeared by 0.1 eV, and their lifetimes, which would smooth peaks and dips, are left out.", "A reflectance is a flat surface's at normal incidence, and the colour is that of its mirror reflection in daylight. They and ε are means over polarisations. The film is free-standing and has that mean ε, and the sunlight is AM1.5G. The sphere is far smaller than the wavelength, and a value for a range is a mean over photon energy. The dip is the lowest clear local minimum from 390 to 750 nm, and its place is only rough.", "These are the figures of the magnetic order that is given, and can change much with that order. The plasma energy and colour can be far off if the moments are false. The 4f electrons of Dy are held in the core, so every transition from or to them is missing.", "The lowest plasmon is taken as the first energy at which ε₁ rises through zero with an ε₂ under 2, or under 5 if that zero is sharp. The strongest peak of energy loss can lie far higher. Over 8 eV ε₁ often grazes zero, so the plasmon can be many eV wide, and another zero could have counted. Its energy hasn't been tested against measurement.", "The remaining notes are on the crystal's structure and ground state.", "Dy is calculated as trivalent, with its 4f electrons held in the core, so their moment and levels are left out. Its PAW file is pslibrary's, regenerated with an added f projector that was set by agreement with VASP.", "r²SCAN can give a metal moments that are too large, or that the real one lacks, and can choose the wrong order.", "r²SCAN's large moments on Cr made several metals' volumes over 5% too large in our tests."], "values": {"unscreened_plasma_energy_of_free_electrons_eV": 3.09, "least_unscreened_plasma_energy_over_polarisations_eV": 2.66, "polarisation_of_plasmon_and_onset": "across c", "lowest_plasmon_eV": 17.12, "interband_onset_eV": null, "reflectance_percent": {"450 nm": 41, "550 nm": 51, "633 nm": 54, "650 nm": 52}, "permittivity_at_633_nm": {"ε1": 13, "ε2": 28}, "dip_in_reflectance": {"wavelength_nm": 460, "reflectance_percent": 40}, "interband_ε2": {"0.5 eV": 8.3, "0.75 eV": 27, "1 eV": 24, "1.25 eV": 18, "1.5 eV": 12, "2 eV": 29, "3 eV": 18, "5 eV": 7.4}, "colour_CIELAB": {"L*": 77, "a*": 3, "b*": 9, "C*": 10}, "sunlight_absorbed_by_an_opaque_piece_percent": 51, "daylight_through_a_10_nm_film_percent": 23, "width_of_hyperbolic_range_eV": 0.0, "absorption_of_a_small_sphere_in_water_um2_per_um3": {"400 to 700 nm": 12, "700 to 1350 nm": 5.1}, "mean_interband_ε2_from_800_to_2500_nm": 19}, "structure": {"cell": {"a": 3.971, "c": 10.689}, "sites": [["Dy", "2a", 0, 0, 0], ["Cr", "4d", 0, 0.5, 0.25], ["Si", "4e", 0, 0, 0.3888]], "relaxed_in": "r²SCAN", "starting_structure": "a calculated one from the Materials Project"}, "ground_state": {"method": "r²SCAN", "program": "our DFT code", "energy_above_hull_meV_per_atom": 0, "magnetic_order_without_4f_moments": "antiferromagnetic"}, "notes_on_the_results": {"notes": ["The free electrons' plasma energy is 3.09 eV (3.3 across c and 2.7 along c). The plasmon is given for light polarised across c, where the crystal conducts best. That polarisation's ε₁ first rises through zero at 0.50 eV, but with an ε₂ of 17 that is too damped to count as a plasmon. The lowest zero that is sharp, or has little loss, is the plasmon at 17.12 eV.", "Up to 8 eV, the mean ε₂ of the transitions between bands has local peaks of 26 at 0.8 eV, 29 at 2.0 eV, 18 at 3.0 eV and 8.8 at 7.1 eV. For light polarised across c, the ε₂ of the transitions between bands is already over 1 at 0.3 eV, the lowest energy that is looked at, so no onset is given. A clear window, in which it stays under 1 just above the plasmon, is looked for only where the plasmon lies under 5 eV.", "At 633 nm, depending on the polarisation, it reflects 53% across c and 58% along c, a contrast of 5 points.", "Between 0.5 and 5 eV, a small sphere of it in water absorbs with its most prominent peak at 2.60 eV, where its cross-section for each volume is 17 μm² per μm³ and ε is 2.5 + 11i for the polarisation that absorbs most. By 5 eV that cross-section has risen further, to 59. The sphere's plasmon needs ε₁ near −3.5 and a small ε₂.", "From 4.72 eV to 5.64 eV, ε₁ is negative for one polarisation and positive for another, and that is the widest of several such stretches. But to count as hyperbolic it has to be larger in size than ε₂ in both, and no such range is 0.05 eV wide. Within that stretch it comes nearest at 5.47 eV, where ε is 1.4 + 7.1i across c and −1.2 + 5.8i along c."]}, "run_times": {"this_property": ["Our DFT code, r²SCAN single point with independent-particle optics (5 atoms, 972 k-points, 41 empty bands, spin-polarised): 8.1 min on 4 vCPUs (AMD EPYC)."]}}